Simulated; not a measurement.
{"formula": "Ca2Ge", "space_group": "Fm-3m", "property": "point defect", "of": {"defect": "Cr on Ca's site"}, "method": {"name": "HSE06 supercell at one k-point, with the atoms held where r²SCAN left them after a search in PBEsol, and corrected for its size", "program": "VASP 6.6.1, with our DFT code for the band gap and the permittivities, and pydefect 0.10.1 for the correction", "known_error": "Twelve levels of V to Ni in five semiconductors, none an oxide or halide, lay 0.2 eV too near the valence band on average and up to 0.75."}, "notes": ["Where Cr has a partly filled d or f shell, its levels are less sure, since its structures and spins come from semilocal functionals, and a hybrid too can misplace such a shell.", "Only the nearest neighbours are listed, so longer bonds may be left out."], "structure": {"cell": {"a": 7.172}, "sites": [["Ca", "8c", 0.25, 0.25, 0.25], ["Ge", "4a", 0, 0, 0]], "relaxed_in": "r²SCAN", "starting_structure": "a calculated one from the Materials Project"}, "values": {"host_band_gap_eV": 1.03, "stable_charges": [1, 0, -1], "transition_levels": [{"charges": "+1/0", "above_valence_band_eV": 0.27, "below_conduction_band_eV": 0.76}, {"charges": "0/-1", "above_valence_band_eV": 0.64, "below_conduction_band_eV": 0.39}]}, "ground_state": {"method": "r²SCAN", "program": "our DFT code", "energy_above_hull_meV_per_atom": 0, "magnetic_order": "none"}, "notes_on_the_results": {"notes": ["Charges from +4 to −2 were calculated, in a supercell of 48 atoms whose images lie 12.4 Å apart. There, at one mean-value k-point, away from Γ, VASP relaxed 41 defect structures with PBEsol, and then, with r²SCAN, the best at each charge that the defect held. A relaxation stops, often at its first step in the second functional, once it is predicted to gain under 4 meV more in the first or 8 meV in the second, and that gain is counted. One that runs out of steps may have up to 50 meV left. The size correction (after Kumagai and Oba) uses a static permittivity of 15.9.", "VASP then ran HSE06 on seven of the defect's structures and on the perfect cell, with the atoms held. Those are the states that were stable in r²SCAN or might become so, with any other spin that lay lowest in PBEsol but that neither of the two could hold, and the hybrid hasn't tested any other charge. The valence-band top is the perfect cell's highest level, moved by r²SCAN's step from its k-point to the true top, and the gap of 1.0 eV is HSE06's by our DFT code.", "As the Fermi level rises through the gap, the defect's charge goes from +1 to 0, then −1. (+1/0) lies 0.27 eV above the valence-band top and 0.76 eV below the conduction-band bottom. (0/−1) lies 0.64 eV above the valence-band top and 0.39 eV below the conduction-band bottom.", "Counting from the valence-band top, the study from r²SCAN's energies, in the same gap, has (+2/+1) at 0.14 eV; (+1/0) at 0.42 eV; (0/−1) at 0.70 eV.", "At a charge of +1, with three unpaired electrons and 85% of the atoms' spin on one Cr, it has 4 Ge at 2.92 Å and 6 Ca at 3.51 to 3.55 Å, where Ca had 4 Ge at 3.11 Å and 6 Ca at 3.59 Å. At a charge of 0, with four unpaired electrons and 92% of the atoms' spin on one Cr, it has 4 Ge at 3.00 Å and 6 Ca at 3.45 to 3.50 Å, where Ca had 4 Ge at 3.11 Å and 6 Ca at 3.59 Å. At a charge of −1, with five unpaired electrons and 94% of the atoms' spin on one Cr, it has 4 Ge at 3.06 to 3.09 Å and 6 Ca at 3.42 to 3.45 Å, where Ca had 4 Ge at 3.11 Å and 6 Ca at 3.59 Å.", "In HSE06 some of the charge is in a band at a charge of +4 and −2, so those are left out.", "The remaining notes are on the crystal's structure and ground state.", "At its size, the gap in r²SCAN is typically 20 to 40% too narrow, by our tests, and can be under half the real one."]}, "run_times": {"this_property": ["Our DFT code, r²SCAN single point (3 atoms, 5×5×5 k-mesh): 4 s on 4 vCPUs (Intel Xeon).", "Our DFT code, HSE06 single point with band energies (3 atoms, 6×6×6 k-mesh, bands at 2 k-points): 12 s on 16 vCPUs (Intel Xeon).", "Our DFT code, r²SCAN single point with band energies (3 atoms, 6×6×6 k-mesh, bands at 4 k-points): 5 s on 4 vCPUs (Intel Xeon).", "Our DFT code, r²SCAN DFPT Γ-point phonons, permittivity and Born charges with their ground state (3 atoms, 6×6×6 k-mesh, further k-points of its own for the field's response): 25 s on 4 vCPUs (Intel Xeon).", "pydefect, finite-size charge corrections, 48 runs: 1 to 5 s each on 4 vCPUs, summing to 1.9 min.", "Its runs, timed or not, include those on the perfect crystal, and the semilocal search for the defect's structures."]}}